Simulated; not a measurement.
{"material": "amorphous Sn₄₆Ga₃₅Zn₁₉ oxide", "nominal_atomic_percent": {"Ga": 13.28, "O": 62.05, "Sn": 17.46, "Zn": 7.21}, "how_its_cells_were_made": "The learned potential PET-MAD-S 1.6 cooled 6 melts of about 102 atoms (starting temperature 3200 to 3800 K) at 71 to 84 K/ps, with its pressure corrected to DFT's, to 45% of their starting temperature, and then to 300 K in a few ps. VASP, in r²SCAN+rVV10 without spin, then relaxed each glass's atoms and volume at 0 K. Springs kept the hot anions from pairing. So fast a quench leaves more disorder than a real glass has, and the composition may really crystallise or unmix.", "cell": "Number 1 of 6. One cell's values scatter about the glass's.", "atoms_in_the_cell": {"Ga": 14, "O": 64, "Sn": 18, "Zn": 7}, "structure": {"method": "A learned potential's quench, last relaxed in r²SCAN+rVV10 by our DFT code.", "cubic_cell_side_angstrom": 10.808, "positions_angstrom": {"Ga": [[5.63, 5.32, 4.46], [6.08, 5.84, 7.52], [6.84, 2.32, 3.38], [9.35, 3.98, 1.96], [3.34, 4.92, 9.19], [5.79, 10.4, 1.59], [4.28, 10.17, 9.52], [7.73, 7.09, 2.44], [0.09, 6.39, 7.17], [2.55, 5.58, 3.98], [0.51, 0.82, 9.85], [0.24, 6.78, 1.77], [2.9, 5.77, 1.09], [4.04, 10.11, 6.41]], "O": [[0.55, 10.11, 2.37], [2.47, 3.8, 7.87], [5.66, 8.93, 9.35], [7.04, 6.54, 0.8], [8.15, 3.08, 4.73], [0.17, 3.13, 1.12], [10.61, 8.26, 7.53], [6.38, 1.28, 4.97], [10.15, 5.97, 0.33], [8.28, 2.43, 2.2], [6.18, 6.8, 3.56], [4.03, 5.69, 5.24], [0.8, 10.66, 8.24], [9.65, 1.24, 6.53], [1.55, 6.08, 5.6], [1.75, 7.47, 1.02], [0.77, 1.56, 3.88], [8.14, 8.33, 3.99], [3.31, 3.79, 1.61], [8.43, 9.38, 6.29], [10.43, 3.73, 3.5], [8.81, 3.85, 10.8], [1.69, 6.68, 8.15], [9.72, 0.65, 0.01], [3.31, 0.54, 5.2], [3.63, 6.46, 2.74], [0.37, 9.85, 5.07], [4.07, 3.14, 9.8], [8.85, 0.19, 3.96], [4.19, 5.96, 10.58], [2.93, 9.0, 10.03], [3.95, 0.37, 8.04], [7.45, 10.57, 0.71], [6.81, 7.41, 6.99], [6.68, 5.0, 5.98], [3.96, 8.42, 5.15], [4.31, 6.08, 7.91], [1.9, 5.01, 10.39], [9.55, 6.06, 6.0], [5.21, 3.04, 7.35], [8.75, 5.55, 2.76], [5.61, 1.46, 2.27], [8.58, 10.27, 8.74], [10.77, 7.36, 3.48], [2.54, 3.68, 4.32], [10.07, 5.01, 8.51], [6.34, 2.43, 10.7], [3.04, 9.49, 2.67], [9.13, 8.42, 1.6], [2.87, 8.87, 7.29], [0.11, 2.51, 9.14], [5.94, 9.97, 6.55], [0.23, 9.14, 10.37], [5.84, 9.84, 3.46], [5.25, 8.61, 1.37], [10.8, 3.47, 6.02], [4.57, 0.28, 0.27], [1.38, 5.29, 2.44], [2.9, 1.48, 2.6], [1.9, 0.6, 0.15], [6.83, 5.2, 9.04], [5.54, 3.52, 4.05], [7.86, 2.85, 7.84], [8.32, 7.81, 9.5]], "Sn": [[8.28, 5.9, 10.21], [9.87, 2.07, 4.65], [10.18, 10.15, 6.91], [6.72, 2.94, 6.16], [1.89, 9.5, 0.93], [7.14, 9.06, 8.03], [1.94, 10.75, 3.83], [9.01, 9.43, 10.63], [8.07, 1.7, 0.34], [4.3, 2.22, 0.8], [9.78, 3.09, 7.62], [3.17, 7.02, 6.53], [1.42, 8.66, 8.73], [7.15, 10.2, 4.89], [0.14, 4.25, 10.25], [4.59, 8.18, 3.24], [1.55, 3.1, 2.6], [9.93, 9.22, 3.45]], "Zn": [[8.19, 7.29, 5.67], [10.11, 5.55, 4.27], [3.55, 2.22, 8.08], [1.88, 3.93, 6.13], [4.05, 2.15, 4.11], [5.42, 7.39, 10.7], [6.08, 3.36, 9.1]]}}, "density": {"method": "The volume that VASP's r²SCAN+rVV10 gave after the learned potential's quench.", "known_error": "It was 4% from the measured density (root mean square) in 45 oxide glasses and dense films.", "g_per_cm3": 6.04}, "thermal_conductivity": {"method": "Calculated by the harmonic theory of Allen and Feldman, in r²SCAN+rVV10 without spin, by our plane-wave PAW DFT code. That relaxed the cell's atoms again at its volume, to 0.003 eV/Å, and found its force constants by perturbation theory, at 500 eV and Γ. They were interpolated to 4×4×4 wavevectors, with the long-ranged forces of the Born charges. A mode's diffusivity sums its couplings to the others by the heat flux, and we gave that sum's delta function a Gaussian's standard deviation of 1 meV, which is four spacings of the lower half of the modes. The modes have Bose–Einstein statistics, and the structure is frozen at every temperature. Anharmonicity, the long free paths of sound waves, any electrons' heat and a film's interfaces are left out.", "known_error": "It usually reads low, and it failed its check on films. For about 55 bulk oxide glasses at room temperature, it gave a median 0.8 of the measured value, and 0.65 to 1.1 for eight in ten. About a quarter of those were measured as diffusivities, which we multiplied by our own heat capacities. For 19 oxide and nitride films the median was 0.8 too, but that range was 0.5 to 1.6, and it predicted the changes between one laboratory's films no better than assuming none. In–Zn and In–Ga–Zn oxides read 0.45 to 0.75, and no oxide of Hf or Zr could be checked. Other temperatures are nearly unchecked, and the cold values can be much lower still, as Si₃N₄'s was at 100 K.", "at_300_k_w_per_m_k": 0.848, "along_x_y_and_z_at_300_k_w_per_m_k": [0.765, 0.828, 0.95], "by_temperature_w_per_m_k": {"100 K": 0.45, "150 K": 0.609, "200 K": 0.718, "250 K": 0.794, "300 K": 0.848, "400 K": 0.913, "500 K": 0.949, "600 K": 0.971}}, "dielectric_response": {"method": "Perturbation theory in r²SCAN+rVV10 by our DFT code, on a shifted 2×2×2 mesh, with the ions' part from the harmonic modes at Γ. One soft mode can dominate that part in a cell.", "known_error": "These weren't themselves checked against measurements. In 356 oxide cells both constants were a median 2% above those of a method in VASP, whose static constant erred by about 25% against measured oxides. That one was 1.6 to 1.8 times too high for five of nine films with much La or Zr, and only 0.4 to 0.6 of the four highest measured constants, those of Nb₂O₅, SrTa₂O₆, LaLuO₃ and a bismuth borate.", "electronic_dielectric_constant": 4.08, "static_dielectric_constant": 15.8, "mean_born_charges_e": {"Ga": 3.09, "O": -2.05, "Sn": 4.04, "Zn": 2.19}}, "run_times": ["r²SCAN+rVV10 relaxation, perturbation theory with a field and Allen–Feldman sums in our DFT code (103 atoms): 768 s on 16 vCPUs (AMD EPYC)."]}